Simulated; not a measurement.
{"formula": "KTbGeS4", "space_group": "P2_1", "property": "Bader charges", "method": {"name": "r²SCAN+rVV10, with Bader's analysis of the density", "program": "our DFT code", "known_error": "In our tests on ten compounds of lanthanides with 4f in the core, our DFT code's charge on the lanthanide was 0.03 to 0.08 e higher than VASP's, and no other element's differed by more."}, "notes": ["A Bader charge is not an oxidation state: in a salt it's usually smaller, and in an alloy it also counts how the atoms share the space.", "Our own script averages the atoms' charges, and gives any maximum of the density on a bond between two like atoms of a non-metal or metalloid to those atoms.", "The remaining notes are on the crystal's structure and ground state.", "Tb is calculated as trivalent, with its 4f electrons held in the core, so their moment and levels are left out. Its PAW file is pslibrary's, regenerated with an added f projector that was set by agreement with VASP.", "The gap in r²SCAN+rVV10 is usually too narrow, but the 4f levels that are left out, above all Pr's and Tb's, can really lie inside a wide gap, and make the real one narrower still."], "values": {"mean_charges_e": {"K": 0.85, "Tb": 1.98, "Ge": 1.4, "S": -1.06}, "mean_basin_volumes_Å3": {"K": 21.6, "Tb": 16.3, "Ge": 12.0, "S": 31.1}}, "structure": {"cell": {"a": 6.466, "b": 6.64, "c": 8.518, "beta": 107.81}, "sites": [["K", "2a", 0.2389, 0, 0.4374], ["Tb", "2a", 0.2707, 0.0145, 0.9478], ["Ge", "2a", 0.2782, 0.4805, 0.1781], ["S", "2a", 0.0682, 0.4172, 0.9247], ["S", "2a", 0.0769, 0.478, 0.3415], ["S", "2a", 0.4714, 0.7413, 0.7767], ["S", "2a", 0.4854, 0.7517, 0.2067]], "relaxed_in": "r²SCAN+rVV10", "starting_structure": "a measured one from the Crystallography Open Database"}, "ground_state": {"method": "r²SCAN+rVV10", "program": "our DFT code", "energy_above_hull_meV_per_atom": 0, "magnetic_order_without_4f_moments": "none"}, "run_times": {"this_property": ["Our DFT code, r²SCAN+rVV10 single point with Bader charges (14 atoms, 120 k-points): 15 s on 16 vCPUs (AMD EPYC)."]}}